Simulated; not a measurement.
{"layers_of": "Al", "formula": "Al", "series": "Only the coverage changes.", "face": "NiAl(110)", "about": "Part of a network of reactions for the thermal atomic layer deposition of NiAl on itself. The slab was cut from the crystal at rev-vdW-DF2's lattice (a = 2.881 Å), and is 6.2 Å thick, with its lowest 50% of atoms held and Al and Ni outermost. In rev-vdW-DF2 it had the lowest surface energy of 8 endings of 5 low-index faces that aren't polar, each in its smallest cell, at chemical potentials midway between those of the film's equilibria with its two neighbouring solids. In rev-vdW-DF2's tests of this slab with Cl, CO and an adatom, a finer k-mesh than the energies' moved an energy of adsorption by up to 0.02 eV (1.2%), a wider cell (where the site was the same) by 0.01 eV (1.1%), and more held layers by 0.04 eV (2.9%), where the percentages are of those energies' mean size.", "method": "Plane-wave PAW DFT in our DFT code. rev-vdW-DF2 made the structures and vibrations, from starts that learned potentials proposed, and r²SCAN+rVV10, optB88-vdW and RPBE are single points on those structures. optB88-vdW is close kin to rev-vdW-DF2, so their agreement shows little. RPBE has no dispersion, so it binds large fragments too weakly, to the slab and to each other. A star marks what is adsorbed. Energies are electronic, with no zero-point energy unless they say so. PET-MAD ran with D3 dispersion. The slab is Al32Ni32, with its lowest 32 atoms held, in a cell of 0.94 nm² by 22.5 Å, with a dipole correction. Its k-mesh is 2×2 shifted for structures and 3×3 for energies, which are extrapolated from a Gaussian smearing of 0.2 eV. Each energy had a search for lower electronic states. rev-vdW-DF2's also tested for a magnet, and the other methods have spin only where it found one. Each layer is the lowest that was found with every copy whole and touching the slab, and with no atom of the slab over about 1.8 Å from its site. It has to repeat with the cell, so an order that doesn't fit is missed. Copies may not come within bonding distance, of about 1.25 single bonds, except by metal, Si or B atoms, or as bare P. Nothing here tests a layer against breaking up, or against a compound of the film.", "known_errors": ["Against 9 binding energies of H, O and small molecules on Ru, Rh and Ir, derived from measurements, the mean absolute error was 0.33 eV (29% of the mean size) in rev-vdW-DF2, 0.49 (43%) in r²SCAN+rVV10, 0.33 (29%) in optB88-vdW and 0.29 (25%) in RPBE. In rev-vdW-DF2, all of them were too strong. RPBE's error is mostly that of NH₃ and two alkanes, which it binds too weakly or not at all. In rev-vdW-DF2, 7 differences between them of over 0.2 eV (0.61 on average) were 25% off, and 100% had the right sign. So rev-vdW-DF2 missed our pass mark (0.2 eV and 25%, with differences under 50% off and 85% right in sign). Trends between faces are barely tested. No measured case had a halogen, a precursor or a large ligand, or was on Mo or a compound.", "Against the 7 densest layers seen in vacuum on Ru and Rh, the mean absolute error was 0.10 of a layer (17% of the mean size) in rev-vdW-DF2, 0.14 (23%) in r²SCAN+rVV10, 0.10 (17%) in optB88-vdW and 0.08 (14%) in RPBE. Ours end where one more molecule binds by under 30 kT, partly at assumed temperatures, and Cl's and Br's were 56% and 31% too dense in rev-vdW-DF2, though slow sticking may limit the measured ones. Against 2 measured falls of binding with coverage on Ru, the mean absolute error was 0.18 eV (41% of the mean size) in rev-vdW-DF2, 0.15 (34%) in r²SCAN+rVV10, 0.18 (40%) in optB88-vdW and 0.07 (16%) in RPBE. So rev-vdW-DF2 met our pass mark (20% in the layers, and 0.2 eV and 50% in the falls). No measured case was of a large ligand, or on Mo or a compound.", "For 42 random fragments and faces, a search twice as long from another seed differed by 0.010 eV a copy on average over 216 counts (4% of their mean change with coverage), and 0.24 at worst, where no atom of the slab had moved by over 0.8 Å. Where one had, it was 0.037 eV a copy on average over 69 counts (11% of their mean change with coverage), and 0.23 at worst.", "In 54 random cases with no spin in the narrower cells, VASP's r²SCAN+rVV10 gave the changes in a copy's mean energy with coverage within 0.011 eV of this program's on average (2.4% of their mean size), and 0.05 eV at worst."], "search": "At each count the learned potential PET-MAD began 64 to 80 relaxations, of ordered and random arrangements and of changes to the lowest. Another learned potential also ranked the lowest, with short anneals. DFT relaxed up to 4 of each count, and a lower one may exist.", "reaction": "Al(solid) → Al*", "how_to_read": "A further copy's energy is the mean for those added since the row before. Structures have z from the clean slab's highest atom. Only the last listed copy vibrates, with everything else still, and it needn't be a typical one.", "clean_face_in_rev-vdW-DF2": {"sides_Å": [[9.98, 0.0], [-3.33, 9.41]], "repeats_of_its_smallest_cell": 8, "work_function_eV": 4.89, "highest_atoms_Å": "Al 5.82 4.70 -2.10; Al 0.83 4.70 -2.10; Al 4.16 2.35 -2.10; Al 7.48 0.00 -2.10; Al 9.15 2.35 -2.10; Al 2.49 0.00 -2.10; Al 2.49 7.06 -2.10; Al 7.48 7.06 -2.10; Ni 4.99 7.06 -2.13; Ni 0.00 7.06 -2.13; Ni 3.33 4.70 -2.13; Ni 6.65 2.35 -2.13; Ni 8.32 4.70 -2.13; Ni 1.66 2.35 -2.13; Ni 4.99 0.00 -2.13; Ni 9.98 0.00 -2.13; Al 4.16 5.88 0.00; Al -0.83 5.88 0.00; Al 2.49 3.53 0.00; Al 5.82 1.18 0.00; Al 7.48 3.53 0.00; Al 0.83 1.18 0.00; Al 0.83 8.23 0.00; Al 5.82 8.23 0.00; Ni 6.65 5.88 -0.18; Ni 1.66 5.88 -0.18; Ni 4.99 3.53 -0.18; Ni 8.32 1.18 -0.18; Ni 0.00 3.53 -0.18; Ni 3.33 1.18 -0.18; Ni 3.33 8.23 -0.18; Ni -1.66 8.23 -0.18"}, "layers": [{"copies": 1, "per_nm²": 1.1, "each_further_copy_eV": {"rev-vdW-DF2": 0.18, "r²SCAN+rVV10": 0.28, "optB88-vdW": 0.12, "RPBE": 0.33, "range": "0.21 eV, 92% of their mean size (0.16 eV without RPBE)", "signs": "agree"}, "in_rev-vdW-DF2": {"copies_by_their_bonds": {"Al to 2 Al and 2 Ni": 1}, "bonds_to_the_slab_Å": {"Al–Al": "2.82", "Al–Ni": "2.38"}, "mean_bader_charge_e": 0.68, "work_function_eV": 4.63, "largest_move_of_a_slab_atom_Å": 0.1, "the_last_copy's_wavenumbers_cm-1": "132 146 230", "structure_Å": "Al -0.83 2.35 1.81"}}, {"copies": 4, "per_nm²": 4.3, "each_further_copy_eV": {"rev-vdW-DF2": -0.15, "r²SCAN+rVV10": -0.18, "optB88-vdW": -0.19, "RPBE": -0.09, "range": "0.10 eV, 66% of their mean size (0.04 eV without RPBE)", "signs": "agree"}, "mean_of_all_copies_eV": {"rev-vdW-DF2": -0.07, "r²SCAN+rVV10": -0.07, "optB88-vdW": -0.11, "RPBE": 0.02}, "in_rev-vdW-DF2": {"copies_by_their_bonds": {"Al to 2 Al and 2 Ni": 4}, "bonds_to_the_slab_Å": {"Al–Al": "2.90 to 2.92", "Al–Ni": "2.36 to 2.49"}, "to_the_nearest_other_copy_Å": "2.70", "contacts_of_bonding_length_between_copies": {"Al–Al": 3}, "mean_bader_charge_e": 0.65, "work_function_eV": 4.5, "largest_move_of_a_slab_atom_Å": 0.5, "the_last_copy's_wavenumbers_cm-1": "113 216 238", "structure_Å": "Al 7.61 0.18 2.00; Al 0.81 4.67 1.99; Al 2.37 6.88 1.99; Al 9.17 2.39 1.99"}}, {"copies": 6, "per_nm²": 6.4, "each_further_copy_eV": {"rev-vdW-DF2": -0.32, "r²SCAN+rVV10": -0.36, "optB88-vdW": -0.34, "RPBE": -0.25, "range": "0.11 eV, 35% of their mean size (0.04 eV without RPBE)", "signs": "agree"}, "mean_of_all_copies_eV": {"rev-vdW-DF2": -0.15, "r²SCAN+rVV10": -0.16, "optB88-vdW": -0.19, "RPBE": -0.07}, "in_rev-vdW-DF2": {"copies_by_their_bonds": {"Al to 2 Al and 2 Ni": 4, "Al to 2 Al and 1 Ni": 2}, "bonds_to_the_slab_Å": {"Al–Al": "2.66 to 3.13", "Al–Ni": "2.48 to 2.59"}, "to_the_nearest_other_copy_Å": "2.76 to 2.77", "contacts_of_bonding_length_between_copies": {"Al–Al": 9}, "mean_bader_charge_e": 0.4, "work_function_eV": 4.6, "largest_move_of_a_slab_atom_Å": 0.21, "the_last_copy_is_bonded": "Al to 2 Al and 1 Ni", "the_last_copy's_wavenumbers_cm-1": "147 197 209", "structure_Å": "Al 4.42 9.10 1.95; Al 0.45 4.85 1.95; Al 2.23 7.36 1.95; Al -0.45 2.20 1.95; Al -0.53 7.43 2.13; Al 0.54 -0.38 2.13"}}, {"copies": 8, "per_nm²": 8.5, "each_further_copy_eV": {"rev-vdW-DF2": -0.41, "r²SCAN+rVV10": -0.46, "optB88-vdW": -0.4, "RPBE": -0.32, "range": "0.14 eV, 35% of their mean size (0.06 eV without RPBE)", "signs": "agree"}, "mean_of_all_copies_eV": {"rev-vdW-DF2": -0.22, "r²SCAN+rVV10": -0.24, "optB88-vdW": -0.24, "RPBE": -0.13}, "in_rev-vdW-DF2": {"copies_by_their_bonds": {"Al to 2 Al and 2 Ni": 6, "Al to 2 Al and 1 Ni": 2}, "bonds_to_the_slab_Å": {"Al–Al": "2.74 to 3.07", "Al–Ni": "2.31 to 2.91"}, "to_the_nearest_other_copy_Å": "2.66 to 2.75", "contacts_of_bonding_length_between_copies": {"Al–Al": 13}, "mean_bader_charge_e": 0.4, "work_function_eV": 4.44, "largest_move_of_a_slab_atom_Å": 0.23, "the_last_copy_is_bonded": "Al to 2 Al and 2 Ni", "the_last_copy's_wavenumbers_cm-1": "151 160 279", "structure_Å": "Al 2.08 -0.59 1.95; Al 5.53 -2.26 1.98; Al 7.30 0.24 1.98; Al 1.12 4.61 1.98; Al 4.57 0.30 2.29; Al -0.65 2.11 1.98; Al 2.08 2.06 2.29; Al 4.57 2.94 1.95"}}, {"copies": 10, "per_nm²": 10.7, "each_further_copy_eV": {"rev-vdW-DF2": -0.41, "r²SCAN+rVV10": -0.39, "optB88-vdW": -0.43, "RPBE": -0.29, "range": "0.14 eV, 37% of their mean size (0.04 eV without RPBE)", "signs": "agree"}, "mean_of_all_copies_eV": {"rev-vdW-DF2": -0.26, "r²SCAN+rVV10": -0.27, "optB88-vdW": -0.28, "RPBE": -0.16}, "in_rev-vdW-DF2": {"copies_by_their_bonds": {"Al to 2 Al and 2 Ni": 4, "Al to 1 Al and 2 Ni": 4, "Al to 2 Al": 1, "Al to 2 Al and 1 Ni": 1}, "bonds_to_the_slab_Å": {"Al–Al": "2.63 to 3.02", "Al–Ni": "2.45 to 2.90"}, "to_the_nearest_other_copy_Å": "2.66 to 2.73", "contacts_of_bonding_length_between_copies": {"Al–Al": 17}, "mean_bader_charge_e": 0.35, "work_function_eV": 4.6, "largest_move_of_a_slab_atom_Å": 0.19, "the_last_copy_is_bonded": "Al to 1 Al and 2 Ni", "the_last_copy's_wavenumbers_cm-1": "123 216 232", "structure_Å": "Al -1.18 9.25 2.03; Al 2.31 7.08 1.94; Al 7.40 0.16 1.94; Al 0.49 5.05 2.00; Al 4.78 0.15 2.39; Al -1.27 2.56 2.00; Al 1.50 2.47 2.31; Al 4.19 2.74 2.03; Al 7.92 6.66 1.98; Al 6.34 4.43 1.98"}}, {"copies": 12, "per_nm²": 12.8, "each_further_copy_eV": {"rev-vdW-DF2": -0.49, "r²SCAN+rVV10": -0.6, "optB88-vdW": -0.51, "RPBE": -0.45, "range": "0.15 eV, 29% of their mean size (0.11 eV without RPBE)", "signs": "agree"}, "mean_of_all_copies_eV": {"rev-vdW-DF2": -0.3, "r²SCAN+rVV10": -0.32, "optB88-vdW": -0.32, "RPBE": -0.21}, "in_rev-vdW-DF2": {"copies_by_their_bonds": {"Al to 2 Al and 2 Ni": 8, "Al to 2 Al": 4}, "bonds_to_the_slab_Å": {"Al–Al": "2.86 to 2.95", "Al–Ni": "2.47 to 2.56"}, "to_the_nearest_other_copy_Å": "2.62 to 2.63", "contacts_of_bonding_length_between_copies": {"Al–Al": 24}, "mean_bader_charge_e": 0.29, "work_function_eV": 4.4, "largest_move_of_a_slab_atom_Å": 0.14, "the_last_copy_is_bonded": "Al to 2 Al and 2 Ni", "the_last_copy's_wavenumbers_cm-1": "204 216 274", "structure_Å": "Al 3.33 4.70 2.53; Al 6.65 2.35 2.52; Al 5.90 4.82 1.97; Al 4.08 9.30 1.97; Al 0.76 4.60 1.97; Al 0.00 7.06 2.53; Al 9.98 0.00 2.52; Al 2.57 7.16 1.97; Al -0.75 2.46 1.97; Al 7.41 6.95 1.97; Al 4.08 2.24 1.97; Al -0.75 9.51 1.97"}}, {"copies": 14, "per_nm²": 14.9, "each_further_copy_eV": {"rev-vdW-DF2": 0.3, "r²SCAN+rVV10": 0.33, "optB88-vdW": 0.31, "RPBE": 0.24, "range": "0.09 eV, 31% of their mean size (0.03 eV without RPBE)", "signs": "agree"}, "mean_of_all_copies_eV": {"rev-vdW-DF2": -0.21, "r²SCAN+rVV10": -0.23, "optB88-vdW": -0.23, "RPBE": -0.15}, "in_rev-vdW-DF2": {"copies_by_their_bonds": {"Al to 2 Al and 2 Ni": 6, "Al to 1 Al and 2 Ni": 2, "no bond to the slab": 2, "Al to 1 Al": 2, "Al to 2 Al and 1 Ni": 2}, "bonds_to_the_slab_Å": {"Al–Al": "2.81 to 3.17", "Al–Ni": "2.45 to 2.67"}, "to_the_nearest_other_copy_Å": "2.54 to 2.70", "contacts_of_bonding_length_between_copies": {"Al–Al": 35}, "work_function_eV": 4.08, "largest_move_of_a_slab_atom_Å": 0.7, "the_last_copy_is_bonded": "Al to 2 Al and 2 Ni", "the_last_copy's_wavenumbers_cm-1": "220 237 315", "structure_Å": "Al 8.58 2.23 2.16; Al 4.89 0.08 2.97; Al 5.10 6.94 2.77; Al -2.37 7.11 1.92; Al 0.12 7.11 3.00; Al 1.32 2.32 2.48; Al 4.06 2.47 2.08; Al 5.91 4.50 2.10; Al 2.45 -0.02 1.90; Al 1.35 4.85 2.14; Al -1.34 4.76 2.48; Al 2.59 7.12 1.91; Al -0.12 -0.03 2.80; Al 7.33 -0.05 1.93"}}], "denser_layers": "With 16 copies DFT's relaxations left no such layer: a copy rose out of contact with the slab (4 starts). So the last row is where the search ended, and a real layer may saturate before or after it.", "unevenness": "In rev-vdW-DF2 these counts lie above patches of a thinner and a denser layer: 4 (0.91 eV a cell), 6 (0.85 eV a cell), 8 (0.62 eV a cell), 10 (0.40 eV a cell). Either the copies gather into islands, or the cell or the search missed a lower arrangement.", "lower_structures": ["In rev-vdW-DF2, with 14 in the cell, a start in which a copy rose out of contact with the slab ended 0.53 eV a cell lower, so that layer is at best metastable."], "whether_the_methods_agree_on_further_copies": {"margin_eV": 0.05, "on_each_member's_sign": {"agree": 7, "disagree": 0}, "on_each_pair's_order": {"agree": 18, "disagree": 1, "too_close_to_tell": 2}}, "run_times": ["a search for a fragment's layers with the learned potential PET-MAD (84 atoms): 852 s on 16 vCPUs (AMD EPYC).", "anneals by molecular dynamics, and relaxations with a learned potential, and not DFT, 8 runs (65 to 80 atoms): 90 to 113 s each on one shared H100.", "relaxations with a learned potential, and not DFT, 8 runs (65 to 80 atoms): 1 to 2 s each on one shared H100.", "rev-vdW-DF2 relaxation of a slab in our DFT code, 32 runs (64 to 80 atoms): 17 to 78 s each on 16 vCPUs (AMD EPYC, Intel Xeon).", "rev-vdW-DF2 single point on a slab in our DFT code, with a search for lower electronic states, 9 runs (64 to 78 atoms): 11 to 179 s each on 16 vCPUs (AMD EPYC).", "r²SCAN+rVV10 single point on a slab in our DFT code, with a search for lower electronic states, 8 runs (64 to 78 atoms): 62 to 90 s each on 16 vCPUs (AMD EPYC).", "optB88-vdW single point on a slab in our DFT code, with a search for lower electronic states, 8 runs (64 to 78 atoms): 18 to 35 s each on 16 vCPUs (AMD EPYC).", "RPBE single point on a slab in our DFT code, with a search for lower electronic states, 8 runs (64 to 78 atoms): 17 to 25 s each on 16 vCPUs (AMD EPYC).", "rev-vdW-DF2 force constants of an adsorbate by finite differences in our DFT code, 7 runs (65 to 78 atoms): 43 to 76 s each on 16 vCPUs (AMD EPYC)."]}